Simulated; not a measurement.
{"title": "Au dissolved in ZrB₂", "series": ["Au in conducting borides, oxides and phosphides, between the sites", "Au in conducting borides, oxides and phosphides, on a metal's site", "Au in conducting borides, oxides and phosphides, on a non-metal's site", "Guests in ZrB₂, between the sites", "Guests in ZrB₂, on the B site", "Guests in ZrB₂, on the Zr site"], "method": "Plane-wave PAW DFT in our DFT code, in a neutral periodic cell of the ideal crystal, of fixed size, at 0 K, with no zero-point energy or spin–orbit coupling. The learned potential PET-OMat-S 1.0 proposed starting structures, and gives none of the values. r²SCAN relaxed them with quicker settings: a 2×2×2 k-mesh, a smearing of 0.2 eV, coarser grids, larger cores for a host's late metals, and plane waves that fade out around 390 eV. r²SCAN's energies are single points at those structures, on a 5×5×5 mesh (interpolated from a coarser one) with that cutoff at 450 eV and a search for lower electronic and magnetic states, and are extrapolated from a smearing of 0.1 eV to none. PBEsol, RPBE and optB86b-vdW gave single points on the coarse mesh, with spin only where r²SCAN has moments and with those structures stretched to each one's own lattice, and take r²SCAN's correction for the mesh.", "definitions": "A solution energy is that of putting one guest atom in the crystal, and is positive where that costs energy. The guest comes from face-centred cubic Au. A removed host atom goes to a reservoir at either of two limits. Each is where the host meets that pure element (hexagonal close-packed Zr; α-rhombohedral B) or, if that comes first, where the other element's vacancies cost nothing. Each method has its own limits, which are named as in r²SCAN. These are outer bounds, which ignore antisites, the host's other compounds and any that the guest would form. A relaxation volume is by how much the defect would swell the crystal at a fixed shape (which the bulk modulus also assumes), from the cell's pressure. The strain energy is roughly what that swelling would take off the solution energy, and hasn't been taken off. A route's highest saddle includes the making of any vacancy, and so is its activation energy in equilibrium, along its easiest direction. Routes and sites that aren't listed aren't compared, and may be lower.", "known_errors": "These solution energies haven't been checked against measurements. Interstitials' barriers in compounds haven't been checked against measurements. In compounds, activation energies were on average 51% off the measured ones, and 9 of 10 were too high. That misses our mark for the values. In tests, a final mesh 1.6 times as dense moved 9 solution energies by 0.03 eV on average (0.9% of their size, and 0.06 eV at most). Cells of twice the size moved 15 solution energies by 0.05 eV on average (1.4% of their size, and 0.19 eV at most). VASP in our DFT code's place moved 9 solution energies by 0.01 eV on average (0.3% of their size, and 0.03 eV at most).", "doubts": ["Some of these results are doubtful; see the notes after them."], "host": {"name": "ZrB₂", "structure": "AlB₂ type", "space_group": "P6/mmm (191)", "r²SCAN lattice constants, Å": [3.168, 3.168, 3.551], "r²SCAN bulk modulus, GPa": 243, "supercell": "192 sites, at least 12.67 Å from their images", "formation energy, eV per atom": {"r²SCAN": -1.07, "PBEsol": -1.08, "RPBE": -1.0, "optB86b-vdW": -1.05}, "r²SCAN mean Bader charges, e": {"Zr": 1.65, "B": -0.83}, "r²SCAN chemical potentials, in eV from the pure elements'": {"Zr-rich": {"Zr": 0.0, "B": -1.6}, "B-rich": {"Zr": -3.2, "B": 0.0}}}, "sites": {"on the Zr site": {"solution energy, eV": {"against pure Zr": {"r²SCAN": 6.74, "PBEsol": 6.61, "RPBE": 6.37, "optB86b-vdW": 6.53}, "Zr-rich": {"r²SCAN": 6.74, "PBEsol": 6.61, "RPBE": 6.37, "optB86b-vdW": 6.53}, "B-rich": {"r²SCAN": 3.54, "PBEsol": 3.36, "RPBE": 3.38, "optB86b-vdW": 3.37}}, "agreement": "r²SCAN, PBEsol, RPBE and optB86b-vdW put its value against pure Zr from 6.37 to 6.74 eV, a spread of 5% of r²SCAN's value.", "in r²SCAN": {"guest's nearest atoms' distances, Å": {"B": [2.42, 2.42, 2.45, 2.45, 2.57, 2.57, 2.64, 2.64, 2.75, 2.75, 2.78, 2.78], "Zr": [2.9, 2.98, 3.06]}, "guest's Bader charge, e": -0.14, "guest's Bader volume, Å³": 16.5, "guest's moment, μB": 0.0, "relaxation volume, Å³": 1.8, "those distances in the perfect crystal, Å": {"B": [2.55, 2.55, 2.55, 2.55, 2.55, 2.55, 2.55, 2.55, 2.55, 2.55, 2.55, 2.55], "Zr": [3.17, 3.17, 3.17, 3.17, 3.17, 3.17]}, "guest's distance from the site, Å": 0.29, "largest move of a host atom, Å": 0.07, "strain energy of the fixed cell, eV": 0.0, "atoms around the guest (x y z from it, Å)": "B 1.41 -0.70 -1.84; B 1.41 -0.70 1.84; B -0.19 -1.62 1.84; B -0.19 -1.62 -1.84; B 1.40 1.15 1.83; B 1.40 1.15 -1.83; B -1.78 -0.69 1.82; B -1.78 -0.69 -1.82; B -0.19 2.06 1.82; B -0.19 2.06 -1.82; B -1.77 1.14 1.82; B -1.77 1.14 -1.82; Zr 1.40 -2.53 0.00; Zr 2.97 0.23 0.00; Zr -1.76 -2.50 0.00; Zr 1.37 2.93 0.00; Zr -3.32 0.22 0.00; Zr -1.75 2.93 0.00"}}, "on the B site": {"solution energy, eV": {"against pure B": {"r²SCAN": 4.78, "PBEsol": 4.82, "RPBE": 4.79, "optB86b-vdW": 4.85}, "Zr-rich": {"r²SCAN": 3.18, "PBEsol": 3.2, "RPBE": 3.3, "optB86b-vdW": 3.27}, "B-rich": {"r²SCAN": 4.78, "PBEsol": 4.82, "RPBE": 4.79, "optB86b-vdW": 4.85}}, "agreement": "r²SCAN, PBEsol, RPBE and optB86b-vdW put its value against pure B from 4.78 to 4.85 eV, a spread of 1% of r²SCAN's value.", "in r²SCAN": {"guest's nearest atoms' distances, Å": {"B": [2.08, 2.08, 2.08], "Zr": [2.66, 2.66, 2.66, 2.66, 2.67, 2.67]}, "guest's Bader charge, e": -1.59, "guest's Bader volume, Å³": 18.2, "guest's moment, μB": 0.0, "relaxation volume, Å³": 18.3, "those distances in the perfect crystal, Å": {"B": [1.83, 1.83, 1.83]}, "guest's distance from the site, Å": 0.0, "largest move of a host atom, Å": 0.25, "strain energy of the fixed cell, eV": 0.13, "atoms around the guest (x y z from it, Å)": "B -1.80 1.04 0.00; B 1.80 1.04 0.00; B 0.00 -2.08 0.00; Zr 1.65 -0.95 1.86; Zr 1.65 -0.95 -1.86; Zr 0.00 1.91 -1.86; Zr 0.00 1.91 1.86; Zr -1.65 -0.95 1.86; Zr -1.65 -0.95 -1.86; B 3.22 0.02 0.00; B -1.63 2.78 0.00; B 1.59 -2.80 0.00; B -1.59 -2.80 0.00; B 1.63 2.78 0.00; B -3.22 0.02 0.00"}}, "added, as an interstitial": {"solution energy, eV": {"r²SCAN": 8.85, "PBEsol": 8.96, "RPBE": 8.72, "optB86b-vdW": 8.83}, "agreement": "r²SCAN, PBEsol, RPBE and optB86b-vdW put it from 8.72 to 8.96 eV, a spread of 3% of r²SCAN's value.", "in r²SCAN": {"form": "The guest is on a site of B, 0.05 Å from its centre. Empty or shared site: B (1.8 Å from the guest). An atom of B (2.1 Å from the guest) lies off the sites, 1.45 Å from an atom of B. An atom of B (2.1 Å from the guest) lies off the sites, 1.45 Å from an atom of B.", "guest's nearest atoms' distances, Å": {"B": [2.09, 2.09, 2.11, 2.11], "Zr": [2.68, 2.68, 2.7, 2.7, 2.7, 2.7]}, "guest's moment, μB": 0.0, "relaxation volume, Å³": 30.4, "atoms around the guest (x y z from it, Å)": "B -0.03 2.09 0.00; B -1.82 -1.02 0.00; B 1.36 -1.62 0.00; B 2.08 -0.36 0.00; Zr -1.68 0.97 1.85; Zr -1.68 0.97 -1.85; Zr 1.62 1.05 1.89; Zr -0.10 -1.93 -1.89; Zr -0.10 -1.93 1.89; Zr 1.62 1.05 -1.89; B -1.62 2.81 0.00; B -3.25 0.00 0.00; B 1.57 2.85 0.00; B -1.69 -2.78 0.00; B 1.45 -3.12 0.00; B 3.43 0.31 0.00", "strain energy of the fixed cell, eV": 0.36}}}, "compared": {"Zr-rich": {"lowest of these sites": {"r²SCAN": "B site", "PBEsol": "B site", "RPBE": "B site", "optB86b-vdW": "B site"}, "each route's highest saddle over the guest on its lowest site, eV": {"as an interstitial": {"r²SCAN": 10.58, "PBEsol": 10.49, "RPBE": 10.06, "optB86b-vdW": 10.3}, "by Zr vacancies": {"r²SCAN": 12.91, "PBEsol": 13.45, "RPBE": 12.15, "optB86b-vdW": 12.84}}, "lowest of these routes": {"r²SCAN": "as an interstitial", "PBEsol": "as an interstitial", "RPBE": "as an interstitial", "optB86b-vdW": "as an interstitial"}}, "B-rich": {"lowest of these sites": {"r²SCAN": "Zr site", "PBEsol": "Zr site", "RPBE": "Zr site", "optB86b-vdW": "Zr site"}, "each route's highest saddle over the guest on its lowest site, eV": {"as an interstitial": {"r²SCAN": 10.21, "PBEsol": 10.33, "RPBE": 9.98, "optB86b-vdW": 10.2}, "by Zr vacancies": {"r²SCAN": 6.14, "PBEsol": 6.8, "RPBE": 6.09, "optB86b-vdW": 6.42}}, "lowest of these routes": {"r²SCAN": "by Zr vacancies", "PBEsol": "by Zr vacancies", "RPBE": "by Zr vacancies", "optB86b-vdW": "by Zr vacancies"}}}, "notes_on_the_results": {"doubts": ["The route as an interstitial has doubts, which its own record lists.", "The route by Zr vacancies has doubts, which its own record lists."]}, "run_times": ["r²SCAN relaxation of the perfect supercell, in our DFT code (192 atoms): 78 s on 16 vCPUs (AMD EPYC).", "r²SCAN single points at the full cutoff, on the fine mesh with a search for lower electronic states, and on the coarse mesh, in our DFT code, 3 runs (192 atoms): 702 to 2,411 s each on 16 vCPUs (AMD EPYC, Intel Xeon).", "single points in PBEsol, RPBE, optB86b-vdW, in our DFT code, 3 runs (192 atoms): 159 to 491 s each on 8 vCPUs (AMD EPYC, Intel Xeon).", "relaxations of a reference crystal or molecule in each functional, in our DFT code, 8 runs (1 to 36 atoms): 7 to 37 s each on 8 vCPUs (AMD EPYC, Intel Xeon).", "a search for single sites' forms with the learned potential PET-OMat-S 1.0, which only proposes structures, 2 runs (192 atoms): 181 to 193 s each on 4 vCPUs (AMD EPYC).", "r²SCAN relaxations of one site, in our DFT code, 2 runs (192 atoms): 171 to 195 s each on 8 vCPUs (AMD EPYC, Intel Xeon).", "a search for forms and paths with the learned potential PET-OMat-S 1.0, which only proposes structures (193 atoms): 6,143 s on 8 vCPUs (AMD EPYC).", "a stretch of the search for the lowest path, which is many r²SCAN relaxations and elastic bands, in our DFT code, 5 runs (193 atoms): 2,817 to 5,737 s each on 16 vCPUs (AMD EPYC).", "a stretch of the search for the lowest path, which is many r²SCAN relaxations and elastic bands, in our DFT code, 2 runs (193 atoms): 575 to 2,608 s each on one H100.", "a search for forms and paths with the learned potential PET-MAD-S 1.6, which only proposes structures (193 atoms): 10,135 s on 8 vCPUs (Intel Xeon).", "r²SCAN single points at the full cutoff, on the fine mesh with a search for lower electronic states, and on the coarse mesh, in our DFT code, 5 runs (193 atoms): 34 to 51 s each on one H100.", "single points in PBEsol, RPBE, optB86b-vdW, in our DFT code (193 atoms): 34 s on one H100."]}